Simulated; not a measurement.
{"formula": "AgMo6Te6", "space_group": "C2/m", "property": "optical response and colour of a metal", "method": {"name": "r²SCAN+rVV10", "program": "dft", "known_error": "In our tests on 21 metals, its reflectance near 633 nm missed the measured one by 4 percentage points in the median, but by 19 to 28 in copper, TiN and AuAl₂, and in an earlier test by 38 in VN."}, "notes": ["The spectrum is that of independent particles, without local fields or spin–orbit coupling. The free electrons' damping isn't calculated, but taken as 0.1 eV. The transitions between bands are smeared by 0.1 eV, and their lifetimes, which would smooth peaks and dips, are left out.", "A reflectance is a flat surface's at normal incidence, and the colour is that of its mirror reflection in daylight. They and ε are means over polarisations. The film is free-standing and has that mean ε, and the sunlight is AM1.5G. The sphere is far smaller than the wavelength, and a value for a range is a mean over photon energy.", "Local fields would change ε most for light polarised perpendicular to its layers.", "The lowest plasmon is taken as the first energy at which ε₁ rises through zero with an ε₂ under 2, or under 5 if that zero is sharp. The strongest peak of energy loss can lie far higher. Over 8 eV ε₁ often grazes zero, so the plasmon can be many eV wide, and another zero could have counted. Its energy hasn't been tested against measurement."], "structure": {"cell": {"a": 17.676, "b": 4.57, "c": 9.269, "beta": 119.44}, "sites": [["Ag", "2a", 0, 0, 0], ["Mo", "4i", 0.1532, 0, 0.3784], ["Mo", "4i", 0.2841, 0, 0.6861], ["Mo", "4i", 0.3143, 0, 0.4341], ["Te", "4i", 0.1148, 0, 0.6389], ["Te", "4i", 0.1822, 0, 0.1006], ["Te", "4i", 0.46, 0, 0.7498]], "relaxed_in": "r²SCAN+rVV10", "starting_structure": "a measured one from the Crystallography Open Database"}, "values": {"unscreened_plasma_energy_of_free_electrons_eV": 1.4, "least_unscreened_plasma_energy_over_polarisations_eV": 0.69, "polarisation_of_plasmon_and_onset": "in the direction in which the crystal conducts best", "lowest_plasmon_eV": 16.92, "interband_onset_eV": 0.41, "reflectance_percent": {"450 nm": 48, "550 nm": 42, "633 nm": 44, "650 nm": 43}, "permittivity_at_633_nm": {"ε1": 18, "ε2": 14}, "interband_ε2": {"0.5 eV": 2.0, "0.75 eV": 4.3, "1 eV": 4.5, "1.25 eV": 8.8, "1.5 eV": 10, "2 eV": 15, "3 eV": 17, "5 eV": 12}, "colour_CIELAB": {"L*": 72, "a*": 3, "b*": -4, "C*": 5}, "sunlight_absorbed_by_an_opaque_piece_percent": 57, "daylight_through_a_10_nm_film_percent": 26, "width_of_hyperbolic_range_eV": 0.0, "absorption_of_a_small_sphere_in_water_um2_per_um3": {"400 to 700 nm": 7.0, "700 to 1350 nm": 2.3}, "mean_interband_ε2_from_800_to_2500_nm": 6.1}, "ground_state": {"method": "r²SCAN+rVV10", "program": "dft", "energy_above_hull_meV_per_atom": 0, "magnetic_order": "none"}, "notes_on_the_results": {"notes": ["The free electrons' plasma energy is 1.40 eV (1.7 along b, 1.6 at 7° from a and 0.7 nearly perpendicular to the ab plane). The plasmon is given for light polarised in the direction in which the crystal conducts best. That polarisation's ε₁ first rises through zero at 0.34 eV, but with an ε₂ of 7.1 that is too damped to count as a plasmon. The lowest zero that is sharp, or has little loss, is the plasmon at 16.92 eV.", "Up to 8 eV, the mean ε₂ of the transitions between bands has a local peak of 18 at 3.2 eV. For light polarised in the direction in which the crystal conducts best, the ε₂ of the transitions between bands first reaches 1 at 0.41 eV. A clear window, in which it stays under 1 just above the plasmon, is looked for only where the plasmon lies under 5 eV.", "At 633 nm, by axis, ε is 13 + 8.2i at 29° from c, 16 + 14i at 58° from a and 25 + 20i along b. Depending on the polarisation, the reflectance runs from 37 to 51%, a contrast of 14 points.", "The absorption of a small sphere of it in water has no strong, clear peak between 0.5 and 5 eV, but rises to 42 μm² per μm³ by 5 eV. The sphere's plasmon needs ε₁ near −3.5 and a small ε₂.", "From 2.77 eV to 4.14 eV, ε₁ is negative for one polarisation and positive for another, and that is the widest of several such stretches. But to count as hyperbolic it has to be larger in size than ε₂ in both, and no such range is 0.05 eV wide. Within that stretch it comes nearest at 3.60 eV, where ε is −2.3 + 13i along b and 8.2 + 15i at 28° from c."]}, "run_times": {"this_property": ["r²SCAN+rVV10 single point with independent-particle optics (13 atoms, 200 k-points, 121 empty bands): 40 min on 16 vCPUs (AMD EPYC)."]}}